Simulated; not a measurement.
{"formula": "InPaBr6", "space_group": "C2/m", "property": "orbital make-up of the electronic states", "method": {"name": "r²SCAN+rVV10, with Löwdin's projections of the states", "program": "our DFT code", "known_error": "In our tests on 61 crystals, our DFT code and VASP agreed within 0.05 eV on a centre and 1 point on a share nine times in ten, but another choice of orbitals often changes a share by 10 to 60% of itself, and typically moves a centre by 0.1 eV, or by 0.3 for an early metal's d and 0.7 for a metal's p."}, "notes": ["Our DFT code projects the states on free atoms' orbitals, made orthogonal by Löwdin's method, and our own script averages over energy, so counts and shares are approximate.", "A shell's centre is the mean energy of the middle 80% of its filled states, over all its element's atoms, and its marks are the means around their 10% and 90% points. Its count includes its share of the bonds, so a formally empty shell has one too.", "Energies are from the valence-band top, and states are counted down to −12 eV, or −17 for In 5s, In 5p, Pa 6d and Br 4p. A shell may have gaps between its marks, so its centre is a mean and needn't be a level. Weight in a distant band can pull a mark far out, and the centre too.", "In reality the 5f states of Pa are much changed by spin–orbit coupling and by correlation, which are left out, so their figures are only a rough guide.", "The shares of the highest filled and the lowest empty state are means over any states that are degenerate with them. Those within 0.3 eV can differ, since a flatter band nearby can outweigh that state.", "The rest of the states lies in shells that aren't named, such as most elements' outer s, or in no orbital, as between the atoms. Most metals' empty p shells aren't projected on, so their neighbours' counts and shares take in part of that weight.", "The d shell of Pa is wide enough to take in part of the neighbours' states, so its weight in the filled states can be too high.", "These states are calculated without spin–orbit coupling, which would split Br 4p and In 5p.", "The remaining notes are on the crystal's structure and ground state.", "Few compounds of Pa have been made, so a missing competing phase is likelier than usual.", "Where empty 5f levels set the gap, that in r²SCAN+rVV10 can be far narrower than a hybrid functional's, and we haven't tested it against measurement.", "With spin–orbit coupling a gap in r²SCAN+rVV10 is usually too narrow, so it needn't be nearer the real one than the gap without."], "structure": {"cell": {"a": 7.71, "b": 11.207, "c": 7.012, "beta": 104.66}, "sites": [["In", "2a", 0, 0, 0], ["Pa", "2d", 0, 0.5, 0.5], ["Br", "4i", 0.2302, 0, 0.6812], ["Br", "8j", 0.1766, 0.331, 0.7532]], "relaxed_in": "r²SCAN+rVV10", "starting_structure": "a calculated one from the Alexandria database"}, "values": {"filled_shells": {"In 5s": {"electrons_per_atom": 1.9, "centre_eV": -2.09, "lower_mark_eV": -4.4, "upper_mark_eV": -0.2}, "In 5p": {"electrons_per_atom": 0.8, "centre_eV": null, "lower_mark_eV": null, "upper_mark_eV": -1.9}, "Pa 6d": {"electrons_per_atom": 2.6, "centre_eV": null, "lower_mark_eV": null, "upper_mark_eV": -2.0}, "Pa 5f": {"electrons_per_atom": 1.6, "centre_eV": -1.79, "lower_mark_eV": -2.5, "upper_mark_eV": -0.7}, "Br 4p": {"electrons_per_atom": 5.2, "centre_eV": -2.17, "lower_mark_eV": -3.5, "upper_mark_eV": -1.2}}, "shares_within_0.3_eV_of_the_valence_band_top_percent": {"In 5s": 46, "Br 4p": 38, "Pa 5f": 11, "Pa 6d": 2, "the rest": 3}, "shares_within_0.3_eV_of_the_conduction_band_bottom_percent": {"Pa 5f": 93, "Br 4p": 5, "In 5p": 1, "the rest": 1}, "shares_of_the_highest_filled_state_percent": {"In 5s": 49, "Br 4p": 38, "Pa 5f": 11, "the rest": 2}, "shares_of_the_lowest_empty_state_percent": {"Pa 5f": 99}}, "ground_state": {"method": "r²SCAN+rVV10", "program": "our DFT code", "energy_above_hull_meV_per_atom": 32, "magnetic_order": "none"}, "notes_on_the_results": {"notes": ["Part of In 5p lies far down, among the s bands, which pull its lower mark down to −14.3 eV, and can pull its centre too, which comes out at −4.63 eV, so neither is given as a value.", "Part of Pa 6d lies far down, among the s bands, which pull its lower mark down to −14.5 eV, and can pull its centre too, which comes out at −4.68 eV, so neither is given as a value."]}, "run_times": {"this_property": ["Our DFT code, r²SCAN+rVV10 single point with density of states (8 atoms, 4×4×4 k-mesh, 648-point k-mesh for the density of states): 40 s on 16 vCPUs (Intel Xeon)."]}}